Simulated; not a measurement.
{"formula": "EuPdPb2", "space_group": "Cmcm", "property": "plasma frequency and Fermi velocity", "method": {"name": "r²SCAN", "program": "The DFT code and BoltzTraP2 26.3.1", "known_error": "In our tests on 28 metals, its plasma frequencies missed the measured ones by 13% in the median and were mostly too high, most of all in the magnets Fe and FeSn, at 1.7 and 2.6 times the measured."}, "notes": ["BoltzTraP2 interpolated the bands from 1006 irreducible k-points. The sums over the Fermi surface are at 300 K, without spin–orbit coupling. The plasma frequency is Drude's, unscreened. All electrons are taken to have one mean free path λ, which isn't calculated. Correlations that make electrons heavier are left out.", "These are the figures of the magnetic order that is given, and can change much with that order.", "The remaining notes are on the crystal's structure and ground state.", "r²SCAN puts Eu's filled 4f levels too high, which narrows the gap of a compound of divalent Eu or closes it, and its volume can be 5% too small.", "r²SCAN can choose the wrong magnetic order in a metal."], "caution": "The crystal's structure or ground state is in some doubt; see the notes after the results.", "values": {"plasma_frequency_eV": 3.46, "rms_fermi_velocity_1e5_m_per_s": 5.16, "resistivity_times_mean_free_path_1e-16_ohm_m2": 22.5, "lowest_plasma_frequency_eV": 3.01, "highest_plasma_frequency_eV": 3.75, "resistivity_times_mean_free_path_along_best_axis_1e-16_ohm_m2": 20.0, "resistivity_times_mean_free_path_along_worst_axis_1e-16_ohm_m2": 29.0}, "structure": {"cell": {"a": 4.608, "b": 11.674, "c": 7.723}, "sites": [["Eu", "4c", 0, 0.0726, 0.25], ["Pd", "4c", 0, 0.8013, 0.25], ["Pb", "8f", 0, 0.3575, 0.0443]], "relaxed_in": "r²SCAN", "starting_structure": "a calculated one from the Open Quantum Materials Database"}, "ground_state": {"method": "r²SCAN", "program": "dft", "energy_above_hull_meV_per_atom": 0, "magnetic_order": "antiferromagnetic", "kind_of_order_is_decided_in_this_method": false}, "notes_on_the_results": {"notes": ["The plasma frequency is 3.75 eV along b, 3.57 along a and 3.01 along c, with a root mean square of 3.46. On their own k-mesh, these sums have 0.45 states per eV and atom at the Fermi level.", "The resistivity times λ is 20.0 × 10⁻¹⁶ Ω m² along b, 20.5 along a and 29.0 along c, with a harmonic mean of 22.5.", "The remaining notes are on the crystal's structure and ground state.", "The magnetic order is undecided, since the lowest states are too close to rank with confidence.", "In its magnetic order, a distortion strains the crystal by up to 0.3%, which is averaged out in the structure that is given.", "Spin–orbit coupling takes the ground state's density of states at the Fermi level from 0.45 to 0.58 per eV per atom."]}, "run_times": {"this_property": ["r²SCAN single point with band energies, 9 runs (16 atoms, 288 k-points, spin-polarised): from 78 s (bands at 132 k-points) to 2.2 min (bands at 320 k-points) on 16 vCPUs (AMD EPYC), summing to 15 min.", "BoltzTraP2, band interpolation and Boltzmann transport, 4 runs (16 atoms): from 15 s (44 bands, 58 irreducible k-points) to 29 s (46 bands, 1,006 irreducible k-points) on 4 vCPUs (AMD EPYC), summing to 89 s.", "Together these used 4.2 vCPU-hours."]}}